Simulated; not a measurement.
{"formula": "La2BiNiO6", "space_group": "P2_1/c", "property": "magnetic ground state among collinear orders", "method": {"name": "r²SCAN+U (U = 2.4 eV on Ni)", "program": "dft", "known_error": "On oxides and halides with a U in our tests, it told rightly whether a magnet has a net moment or is an antiferromagnet in 158 of 184, missed measured ordered moments by 0.3 μB on average, and gave an order to 10 of 11 that really have none. Its competing phases and elements may have used one too. Put on one zero, their energies agreed within 0.13 meV per atom in nine of ten, but about one magnetic run in fifty ended in another state."}, "notes": ["The moments are spins alone, and a site's is that within a sphere whose radius is about 0.4 of its atom's shortest bond.", "A label such as O1 counts that element's sites, in the structure's order.", "The values with spin–orbit coupling rest on a further run, with no atom moved and the spins started along c. All the others leave it out.", "Moments that are too large can reverse the polarisation's sign, as they do in iron."], "caution": "Some of these results are doubtful; see the notes after them.", "structure": {"cell": {"a": 5.712, "b": 5.952, "c": 9.93, "beta": 124.21}, "sites": [["La", "4e", 0.2681, 0.0572, 0.7509], ["Bi", "2a", 0, 0, 0], ["Ni", "2d", 0.5, 0, 0.5], ["O", "4e", 0.1491, 0.0422, 0.2607], ["O", "4e", 0.2635, 0.6916, 0.0576], ["O", "4e", 0.3724, 0.2067, 0.0591]], "relaxed_in": "r²SCAN+U (U = 2.4 eV on Ni)", "starting_structure": "a calculated one from the Alexandria database"}, "values": {"magnetic_order": "ferromagnetic", "kind_of_order_is_decided_in_this_method": true, "net_moment_μB_per_formula_unit": 1.03, "magnetisation_T": 0.086, "site_moments_μB": {"Bi": -0.1, "Ni": 1.62, "O1": -0.08, "O2": -0.08, "O3": -0.09}, "spin_polarisation_at_fermi_level_percent": -29, "with_spin_orbit": {"sizes_of_spin_moments_μB": {"Ni": 1.61}, "net_spin_moment_μB_per_formula_unit": 1.02}, "without_it_on_the_same_k_points": {"sizes_of_spin_moments_μB": {"Ni": 1.62}, "net_spin_moment_μB_per_formula_unit": 1.03}, "list_of_orders": [{"order": "parallel spins", "energy_meV_per_magnetic_atom": 0}, {"order": "spins opposed in none of the Ni–Ni pairs at 5.71 Å, half at 5.79 Å and none at 5.95 Å", "energy_meV_per_magnetic_atom": 37}, {"order": "spins opposed in none of the Ni–Ni pairs at 5.71 Å, half at 5.79 Å and all at 5.95 Å", "energy_meV_per_magnetic_atom": 60}, {"order": "spins opposed in all of the Ni–Ni pairs at 5.71 Å, half at 5.79 Å and all at 5.95 Å", "energy_meV_per_magnetic_atom": 61}]}, "ground_state": {"method": "r²SCAN+U", "program": "dft", "energy_above_hull_meV_per_atom": 100}, "notes_on_the_results": {"notes": ["By their coarse meshes of k-points, the list's energies can be several meV off.", "The polarisation is averaged over about 0.1 eV, and is negative since it favours the minority spin.", "This is the lowest state found from ten collinear starts. The list's distances and energies, per Ni, are from rougher runs with fewer k-points, on the structure relaxed from parallel spins. With the two compared states relaxed and with the full k-points, the best other state of short period lies 57 meV per Ni higher. An order that turns over less often, as with two layers up and two down, lies closer to parallel spins, at +33 meV per Ni with the full k-points, but isn't counted as the best other state. The list leaves out further states, from +62 up.", "The electrons with a U may settle in several states, and this is the lowest that a search found in this cell.", "The minority spin has a gap of 2.64 eV, with the Fermi level within 0.05 eV of its lower edge.", "The crystal comes out as a metal with its U, which suits insulators: a U favours moments, and an order of charges or orbitals that would open a gap can be missed."]}}